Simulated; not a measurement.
{"material": "amorphous SiO₂/largely crystalline HfO₂ with an oxide layer of 75% Be and 25% Ti", "family": "dipole layers between amorphous silica and largely crystalline hafnia", "design": {"dopant": "Ti", "codopant": "Be", "share": 75}, "added_cations_1e14_per_cm2": {"Be": 5.44, "Ti": 1.81}, "method": "Learned potentials made this structure. NEP89 quenched the two films, and PET-MAD relaxed them, and then, with every mass set to 25 u, melted the middle of the stack at 5000 K, held it at 3200 K for 4.5 ps, cooled it to 1400 K in 9 ps and then to 100 K, and relaxed it. r²SCAN at 500 eV (PAW, Γ point, dipole correction) then relaxed it for up to 12 steps, towards 0.12 eV/Å. Atoms tagged 0 stayed where the potentials put them, and those tagged 2 moved as one body. The undoped stacks' and crystalline oxides' values were calculated beforehand in the DFT code, with the same PAW files. A threshold shift is the vacuum step of a blank, which is the same stack with a layer of HfO₂, less this stack's.", "check_against_measurements": "This method missed its check: for six elements, differences between mean shifts were 0.32 V off, where 0.25 was allowed and predicting no change gives 0.44. That supports a large change's direction, and not its size. The other quantities are unchecked. No measured shift was compared for Be. Measured with Ti alone, in other stacks: about +0.25 V for 1 nm of its oxide (Maeng et al., Applied Physics Letters 96, 082905, 2010).", "limits": "There is no silicon channel, gate metal or fixed charge, and the layer was put at the interface by hand. The potentials have no explicit long-range electrostatics. PET-MAD's energies favour large dipoles more than r²SCAN's do, so it probably exaggerates differences between layers. The slab's free faces can set its gap. The melt's height is fixed by an assumed volume for each oxide, which the added thickness mostly repeats.", "note": "This is one small glass. Its step scatters from glass to glass by 0.6 to 1.2 V, depending on the layer, so only the mean of many is a prediction. A state's shares are as the DFT code divides it among the atoms, and another division would give other shares.", "zero_of_the_shifts": "The blank only adds HfO₂ to HfO₂, which should shift nothing, yet its vacuum step lies 0.26 ± 0.05 V from that of the stack with no layer, for an unknown cause. So the zero of these shifts is unsure by about that much, and those from the blank were mostly more negative than the measured ones.", "threshold_shift_of_all_cells_V": {"mean": 0.125, "standard_error": 0.074, "cells": 128, "mean_from_the_stack_with_no_layer": 0.389}, "r2SCAN": {"vacuum_step_hafnia_less_silica_eV": -1.855, "slab_gap_eV": 2.836, "highest_filled_state_shares": {"Si": 0.0, "O": 0.94, "Hf": 0.06, "Ti": 0.0, "Be": 0.0}, "lowest_empty_state_shares": {"Si": 0.01, "O": 0.19, "Hf": 0.01, "Ti": 0.78, "Be": 0.01}, "threshold_shift_V": -0.45, "largest_force_left_eV_per_angstrom": 0.111, "dopants": {"Be": {"effective_coordination_number": 2.89, "oxygen_bond_angstrom": 1.547, "share_of_its_oxygens_on_Si": 0.73, "share_of_its_oxygens_on_Hf": 0.27}, "Ti": {"effective_coordination_number": 4.07, "oxygen_bond_angstrom": 1.863, "share_of_its_oxygens_on_Si": 0.5, "share_of_its_oxygens_on_Hf": 0.7}}, "Si_O_Si_bridges": 38, "oxygens_on_one_Si": 20, "O_O_bonds": 0}, "structure_from_the_learned_potentials": {"cell_angstrom": [10.5, 10.5, 28.0], "elements": "Si O Si Si Si O O Si O O Si O O O O O Si O Si O O O O Si O Si Si O O O O Si O O O Si Si Si O O O Si Si Si Si O Si O O O O O O Si O O Si O O O O O O O O O Si O O Si O O Hf Hf O O O O Hf O Hf O O O O O O O Hf O O O O Hf Hf O O O Hf Hf O O Hf Hf O O O Hf O O O O O O O Hf Hf O Hf O O O O O O O O Hf O Hf O Hf Hf O O Hf O Hf O Hf O Hf Hf O O O O Ti Be O Be O O Be Be O O Ti O Be Be O", "tags": "000101000001100001110101011000110100001110110110101011000011010011101011212221211122111211212222122122212211221122212211112211121211211221221111111111111111111111", "positions_angstrom": [[4.517, 4.554, 6.208], [3.075, 4.313, 6.902], [4.161, 9.939, 6.225], [6.52, 8.565, 14.184], [8.043, 7.101, 6.291], [4.13, 0.309, 10.288], [4.951, 3.144, 5.552], [3.866, 0.668, 8.706], [1.1, 3.578, 8.568], [8.564, 9.489, 8.657], [5.426, 1.963, 6.569], [9.51, 2.773, 14.234], [0.305, 4.566, 12.704], [9.339, 2.092, 8.296], [1.422, 2.11, 6.461], [8.844, 5.83, 5.694], [1.598, 0.598, 7.042], [5.552, 7.274, 14.202], [7.572, 0.174, 12.59], [8.45, 10.252, 11.291], [9.036, 8.365, 6.353], [6.176, 6.265, 12.035], [6.899, 2.22, 7.134], [1.588, 0.456, 16.01], [2.257, 0.732, 8.52], [6.05, 7.29, 10.767], [8.655, 9.065, 10.207], [7.51, 6.721, 7.789], [4.508, 1.939, 7.923], [8.569, 0.456, 6.4], [0.601, 4.641, 15.264], [0.946, 8.172, 11.257], [5.689, 4.797, 7.315], [2.902, 4.568, 11.844], [2.621, 10.382, 6.006], [6.006, 6.187, 8.087], [9.541, 4.578, 6.41], [8.461, 1.982, 6.915], [4.818, 8.295, 10.787], [5.799, 6.109, 9.664], [0.677, 8.554, 12.805], [9.264, 9.726, 7.19], [3.147, 2.106, 14.258], [0.282, 6.029, 16.005], [1.624, 3.633, 7.015], [2.249, 8.926, 10.657], [0.374, 3.581, 14.094], [5.227, 0.574, 5.754], [7.482, 7.977, 10.506], [0.638, 4.596, 6.151], [5.552, 3.747, 11.746], [5.017, 7.252, 7.367], [3.808, 2.666, 15.6], [3.718, 9.448, 11.151], [9.304, 4.631, 8.044], [4.519, 5.859, 5.217], [5.155, 7.275, 5.74], [0.322, 10.137, 7.234], [4.129, 2.258, 13.006], [6.465, 9.469, 12.863], [6.736, 7.377, 5.356], [10.447, 7.296, 15.004], [4.384, 8.617, 5.319], [4.37, 9.854, 7.865], [10.135, 8.455, 10.374], [1.157, 6.538, 11.169], [1.704, 5.472, 12.24], [8.979, 3.137, 5.893], [3.666, 9.629, 12.735], [10.008, 3.449, 8.929], [6.797, 1.517, 12.369], [1.158, 1.866, 16.629], [3.695, 2.948, 21.262], [1.837, 6.39, 18.786], [8.938, 1.537, 20.777], [3.697, 1.576, 22.737], [1.948, 4.066, 20.96], [3.566, 5.376, 18.97], [0.196, 2.952, 21.258], [8.103, 4.872, 12.289], [5.566, 1.809, 18.644], [3.196, 8.073, 18.921], [5.443, 1.538, 20.776], [3.693, 6.836, 22.708], [2.049, 6.403, 13.617], [3.402, 8.535, 15.309], [6.723, 2.253, 15.397], [1.95, 9.323, 20.948], [5.38, 5.781, 18.4], [8.599, 0.257, 16.609], [7.195, 4.396, 22.781], [0.301, 7.914, 19.098], [3.692, 4.394, 22.783], [0.198, 8.206, 21.229], [5.443, 5.544, 22.346], [8.944, 4.063, 20.966], [2.724, 0.532, 14.742], [3.701, 9.632, 22.767], [8.948, 0.282, 22.354], [9.217, 9.167, 15.278], [5.443, 4.064, 20.971], [0.197, 4.396, 22.775], [7.198, 8.203, 21.233], [3.8, 6.473, 14.852], [0.194, 6.836, 22.7], [5.441, 6.791, 20.754], [3.627, 2.188, 19.047], [9.067, 7.091, 18.608], [5.452, 9.321, 20.952], [1.947, 6.796, 20.75], [2.362, 10.369, 17.328], [4.391, 4.78, 13.996], [7.192, 1.578, 22.738], [0.199, 9.634, 22.767], [0.197, 1.577, 22.728], [9.009, 1.193, 18.599], [3.699, 8.204, 21.23], [7.192, 6.836, 22.709], [5.418, 3.827, 15.662], [5.578, 3.672, 17.68], [0.494, 9.968, 15.425], [7.47, 2.822, 19.183], [8.939, 6.792, 20.751], [7.202, 9.633, 22.772], [9.474, 5.745, 16.915], [1.705, 6.435, 16.713], [7.186, 0.367, 18.843], [1.947, 5.544, 22.339], [7.513, 5.527, 18.63], [7.192, 2.95, 21.264], [0.041, 5.371, 19.059], [6.931, 9.312, 17.589], [8.945, 5.544, 22.341], [8.923, 2.711, 17.03], [7.449, 8.188, 19.177], [5.45, 0.282, 22.356], [1.951, 1.54, 20.775], [9.017, 4.184, 18.428], [8.948, 9.321, 20.949], [1.951, 0.282, 22.353], [0.162, 0.202, 18.834], [1.66, 1.474, 18.628], [3.85, 8.968, 17.326], [5.083, 0.01, 17.634], [6.606, 9.372, 15.535], [0.034, 2.748, 19.108], [8.664, 8.273, 16.966], [7.308, 6.03, 13.607], [6.625, 4.756, 11.617], [1.69, 2.696, 13.878], [4.184, 4.056, 12.52], [9.695, 3.624, 10.466], [4.618, 5.652, 16.438], [3.27, 9.63, 14.152], [0.931, 7.526, 13.843], [8.499, 0.193, 13.978], [8.004, 7.755, 14.062], [8.408, 1.811, 15.428], [7.042, 4.976, 14.92], [9.447, 4.318, 11.737], [5.552, 2.308, 12.28], [5.496, 7.757, 17.574]]}, "structure_after_r2SCAN": {"cell_angstrom": [10.5, 10.5, 28.0], "elements": "Si O Si Si Si O O Si O O Si O O O O O Si O Si O O O O Si O Si Si O O O O Si O O O Si Si Si O O O Si Si Si Si O Si O O O O O O Si O O Si O O O O O O O O O Si O O Si O O Hf Hf O O O O Hf O Hf O O O O O O O Hf O O O O Hf Hf O O O Hf Hf O O Hf Hf O O O Hf O O O O O O O Hf Hf O Hf O O O O O O O O Hf O Hf O Hf Hf O O Hf O Hf O Hf O Hf Hf O O O O Ti Be O Be O O Be Be O O Ti O Be Be O", "tags": "000101000001100001110101011000110100001110110110101011000011010011101011212221211122111211212222122122212211221122212211112211121211211221221111111111111111111111", "positions_angstrom": [[4.517, 4.554, 6.208], [3.075, 4.313, 6.902], [4.161, 9.939, 6.225], [6.823, 8.749, 14.196], [8.043, 7.101, 6.291], [4.205, 0.354, 10.272], [4.951, 3.144, 5.552], [3.866, 0.668, 8.706], [1.1, 3.578, 8.568], [8.564, 9.489, 8.657], [5.426, 1.963, 6.569], [9.925, 2.858, 14.192], [0.662, 4.611, 12.627], [9.339, 2.092, 8.296], [1.422, 2.11, 6.461], [8.844, 5.83, 5.694], [1.598, 0.598, 7.042], [5.878, 7.436, 14.181], [7.917, 0.284, 12.575], [8.734, 10.251, 11.278], [9.036, 8.365, 6.353], [6.406, 6.333, 12.038], [6.899, 2.22, 7.134], [1.989, 0.588, 15.999], [2.257, 0.732, 8.52], [6.198, 7.331, 10.76], [8.815, 9.058, 10.184], [7.51, 6.721, 7.789], [4.508, 1.939, 7.923], [8.569, 0.456, 6.4], [1.014, 4.76, 15.185], [1.1, 8.174, 11.151], [5.689, 4.797, 7.315], [3.272, 4.675, 11.789], [2.621, 10.382, 6.006], [6.006, 6.187, 8.087], [9.541, 4.578, 6.41], [8.461, 1.982, 6.915], [4.997, 8.369, 10.818], [5.85, 6.167, 9.673], [0.773, 8.545, 12.692], [9.264, 9.726, 7.19], [3.563, 2.223, 14.258], [0.704, 6.139, 15.95], [1.624, 3.633, 7.015], [2.408, 8.95, 10.602], [0.782, 3.672, 14.038], [5.227, 0.574, 5.754], [7.643, 7.994, 10.536], [0.638, 4.596, 6.151], [5.922, 3.851, 11.725], [5.017, 7.252, 7.367], [4.208, 2.806, 15.603], [3.852, 9.49, 11.136], [9.304, 4.631, 8.044], [4.519, 5.859, 5.217], [5.155, 7.275, 5.74], [0.322, 10.137, 7.234], [4.563, 2.346, 13.024], [6.733, 9.665, 12.889], [6.736, 7.377, 5.356], [10.828, 7.396, 14.961], [4.384, 8.617, 5.319], [4.37, 9.854, 7.865], [10.293, 8.409, 10.24], [1.411, 6.554, 11.073], [2.04, 5.55, 12.16], [8.979, 3.137, 5.893], [3.802, 9.663, 12.716], [10.008, 3.449, 8.929], [7.234, 1.673, 12.336], [1.526, 2.003, 16.579], [4.144, 3.148, 21.222], [2.266, 6.572, 18.748], [9.387, 1.738, 20.737], [4.146, 1.776, 22.697], [2.396, 4.266, 20.92], [4.007, 5.58, 18.942], [0.645, 3.152, 21.218], [8.436, 5.066, 12.293], [6.008, 1.986, 18.609], [3.593, 8.277, 18.871], [5.892, 1.738, 20.736], [4.141, 7.036, 22.668], [2.387, 6.531, 13.504], [3.769, 8.658, 15.307], [7.122, 2.408, 15.39], [2.399, 9.523, 20.908], [5.816, 5.944, 18.34], [9.044, 0.391, 16.556], [7.644, 4.597, 22.741], [0.731, 8.097, 19.038], [4.14, 4.594, 22.743], [0.647, 8.406, 21.189], [5.892, 5.744, 22.306], [9.392, 4.263, 20.926], [3.143, 0.663, 14.754], [4.15, 9.832, 22.727], [9.397, 0.482, 22.314], [9.646, 9.286, 15.211], [5.892, 4.264, 20.931], [0.646, 4.597, 22.735], [7.647, 8.403, 21.193], [4.122, 6.595, 14.829], [0.643, 7.036, 22.66], [5.89, 6.991, 20.714], [4.074, 2.394, 19.015], [9.498, 7.275, 18.553], [5.901, 9.521, 20.912], [2.396, 6.996, 20.71], [2.797, 10.559, 17.319], [4.746, 4.92, 13.965], [7.641, 1.778, 22.698], [0.648, 9.834, 22.727], [0.646, 1.777, 22.688], [9.458, 1.367, 18.568], [4.148, 8.404, 21.19], [7.641, 7.037, 22.669], [5.807, 3.981, 15.632], [6.014, 3.854, 17.638], [0.947, 10.051, 15.395], [7.918, 3.008, 19.146], [9.388, 6.993, 20.711], [7.651, 9.833, 22.732], [9.907, 5.872, 16.873], [2.137, 6.537, 16.646], [7.632, 0.559, 18.789], [2.396, 5.744, 22.299], [7.951, 5.716, 18.602], [7.641, 3.15, 21.224], [0.474, 5.566, 19.016], [7.35, 9.484, 17.563], [9.394, 5.744, 22.301], [9.334, 2.864, 16.986], [7.914, 8.394, 19.141], [5.899, 0.482, 22.316], [2.4, 1.74, 20.735], [9.444, 4.36, 18.38], [9.396, 9.521, 20.909], [2.399, 0.482, 22.313], [0.619, 0.405, 18.844], [2.108, 1.675, 18.586], [4.28, 9.142, 17.292], [5.489, 0.182, 17.67], [6.878, 9.562, 15.544], [0.48, 2.948, 19.051], [9.033, 8.401, 16.879], [7.608, 6.227, 13.583], [6.98, 4.875, 11.632], [2.116, 2.812, 13.844], [4.563, 4.195, 12.482], [9.764, 3.63, 10.481], [5.021, 5.82, 16.393], [3.579, 9.731, 14.161], [1.224, 7.589, 13.73], [8.872, 0.283, 13.944], [8.311, 7.947, 14.049], [8.811, 1.943, 15.413], [7.405, 5.171, 14.908], [9.727, 4.391, 11.743], [5.962, 2.433, 12.274], [5.917, 7.929, 17.581]]}, "run_times": ["melt and quench of 2 cells with the learned potential PET-MAD, 64 runs (162 atoms): 3,351 to 7,059 s each on 4 vCPUs (AMD EPYC).", "r²SCAN relaxation, 128 runs (162 atoms): 124 to 1,234 s each on 16 vCPUs (AMD EPYC, Intel Xeon).", "HSE06 single point, 4 runs (162 atoms): 381 to 1,154 s each on 16 vCPUs (AMD EPYC, Intel Xeon)."]}